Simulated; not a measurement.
{"material": "amorphous SiO₂/largely crystalline HfO₂ with an oxide layer of 75% Ta and 25% Al", "family": "dipole layers between amorphous silica and largely crystalline hafnia", "design": {"dopant": "Al", "codopant": "Ta", "share": 75}, "added_cations_1e14_per_cm2": {"Al": 1.81, "Ta": 5.44}, "method": "Learned potentials made this structure. NEP89 quenched the two films, and PET-MAD relaxed them, and then, with every mass set to 25 u, melted the middle of the stack at 5000 K, held it at 3200 K for 4.5 ps, cooled it to 1400 K in 9 ps and then to 100 K, and relaxed it. r²SCAN at 500 eV (PAW, Γ point, dipole correction) then relaxed it for up to 12 steps, towards 0.12 eV/Å. Atoms tagged 0 stayed where the potentials put them, and those tagged 2 moved as one body. The undoped stacks' and crystalline oxides' values were calculated beforehand in the DFT code, with the same PAW files. A threshold shift is the vacuum step of a blank, which is the same stack with a layer of HfO₂, less this stack's.", "check_against_measurements": "This method missed its check: for six elements, differences between mean shifts were 0.32 V off, where 0.25 was allowed and predicting no change gives 0.44. That supports a large change's direction, and not its size. The other quantities are unchecked. Measured with Al alone, in other stacks: +40 mV for each 10¹⁴/cm² (Suarez-Segovia et al., IEEE Electron Device Letters), and +0.12 V for 0.56 nm of its oxide (Zheng et al., IEEE Transactions on Electron Devices, 2022).", "limits": "There is no silicon channel, gate metal or fixed charge, and the layer was put at the interface by hand. The potentials have no explicit long-range electrostatics. PET-MAD's energies favour large dipoles more than r²SCAN's do, so it probably exaggerates differences between layers. The slab's free faces can set its gap. The melt's height is fixed by an assumed volume for each oxide, which the added thickness mostly repeats.", "note": "This is one small glass. Its step scatters from glass to glass by 0.6 to 1.2 V, depending on the layer, so only the mean of many is a prediction. A state's shares are as the DFT code divides it among the atoms, and another division would give other shares.", "zero_of_the_shifts": "The blank only adds HfO₂ to HfO₂, which should shift nothing, yet its vacuum step lies 0.26 ± 0.05 V from that of the stack with no layer, for an unknown cause. So the zero of these shifts is unsure by about that much, and those from the blank were mostly more negative than the measured ones.", "threshold_shift_of_all_cells_V": {"mean": 0.017, "standard_error": 0.079, "cells": 126, "mean_from_the_stack_with_no_layer": 0.278}, "r2SCAN": {"vacuum_step_hafnia_less_silica_eV": -2.37, "slab_gap_eV": 4.097, "highest_filled_state_shares": {"Si": 0.03, "O": 0.95, "Hf": 0.0, "Al": 0.01, "Ta": 0.0}, "lowest_empty_state_shares": {"Si": 0.0, "O": 0.4, "Hf": 0.6, "Al": 0.0, "Ta": 0.0}, "threshold_shift_V": 0.592, "largest_force_left_eV_per_angstrom": 0.81, "dopants": {"Al": {"effective_coordination_number": 3.96, "oxygen_bond_angstrom": 1.77, "share_of_its_oxygens_on_Si": 0.5, "share_of_its_oxygens_on_Hf": 0.0}, "Ta": {"effective_coordination_number": 4.65, "oxygen_bond_angstrom": 1.912, "share_of_its_oxygens_on_Si": 0.4, "share_of_its_oxygens_on_Hf": 0.28}}, "Si_O_Si_bridges": 41, "oxygens_on_one_Si": 14, "O_O_bonds": 0}, "structure_from_the_learned_potentials": {"cell_angstrom": [10.5, 10.5, 30.0], "elements": "Si O O Si O O O O O O O O O O Si O O O O Si O Si O Si O O O Si O O Si O Si Si O O O O O Si O O Si Si Si Si Si O O O O O O Si Si O O O Si Si Si Si O O O O O O Si Si O O O O O Hf O O Hf Hf O O O Hf Hf O Hf O Hf O O Hf O O O O O O O O O O Hf Hf O Hf O Hf Hf Hf O O Hf O O O O O O O O Hf O O O O O O Hf O O Hf O Hf Hf O Hf O Hf Hf Hf O O O O O Al O Ta O O O O O O Ta O O O O O Ta Ta O O O Ta O Al Ta", "tags": "01100000110010110111111101010010011001101110101111100110110000110000011012222112121222122211122222122121112111112111221112112121122211112221212211111111111111111111111111", "positions_angstrom": [[5.218, 5.362, 8.251], [9.283, 7.718, 12.474], [8.667, 3.753, 9.648], [4.324, 3.213, 6.362], [1.137, 1.319, 6.178], [6.629, 0.207, 6.38], [0.399, 10.289, 8.332], [4.559, 6.758, 7.692], [1.779, 1.878, 10.895], [4.288, 9.896, 13.615], [2.836, 3.386, 5.72], [2.194, 7.564, 6.908], [0.633, 8.169, 10.391], [7.838, 1.337, 8.497], [1.472, 1.862, 9.272], [9.188, 6.246, 10.299], [4.456, 1.588, 6.49], [8.957, 8.933, 9.997], [5.54, 5.663, 12.212], [9.192, 2.158, 14.293], [5.551, 5.256, 9.795], [3.829, 10.314, 9.393], [2.632, 0.777, 8.908], [7.018, 1.952, 12.116], [0.028, 6.51, 5.759], [8.54, 9.278, 14.441], [10.154, 7.907, 7.913], [9.598, 7.679, 10.902], [5.563, 3.87, 5.486], [4.366, 4.037, 7.784], [10.135, 4.342, 16.181], [4.326, 9.26, 6.539], [7.028, 4.199, 6.188], [9.734, 4.971, 9.422], [8.817, 6.822, 15.025], [3.38, 8.829, 8.904], [7.637, 2.713, 6.396], [4.022, 10.452, 10.978], [0.111, 3.199, 17.197], [1.472, 2.885, 6.456], [3.626, 4.009, 11.013], [6.849, 7.402, 13.604], [5.5, 7.187, 12.739], [0.607, 7.782, 6.589], [2.9, 6.263, 13.483], [0.201, 0.11, 6.71], [8.384, 7.785, 13.8], [2.412, 6.191, 11.979], [9.305, 1.07, 15.52], [7.744, 2.279, 13.566], [5.49, 8.472, 11.747], [1.792, 2.91, 8.048], [9.182, 0.542, 6.399], [5.152, 4.468, 11.166], [8.749, 2.135, 9.616], [9.522, 5.233, 7.809], [8.196, 1.645, 11.045], [10.17, 1.565, 13.111], [10.381, 8.952, 9.145], [7.81, 1.194, 6.896], [5.103, 0.162, 6.932], [3.623, 8.076, 7.478], [0.724, 4.659, 10.012], [10.332, 1.856, 9.379], [5.194, 0.178, 8.54], [0.514, 9.245, 5.875], [6.644, 5.122, 7.483], [0.252, 3.848, 5.983], [9.777, 5.136, 6.222], [4.993, 9.982, 12.202], [9.836, 3.581, 14.759], [8.309, 4.967, 5.5], [10.421, 1.786, 20.266], [5.393, 8.46, 22.69], [5.394, 5.741, 22.505], [1.896, 6.995, 24.087], [1.895, 5.742, 22.505], [2.327, 1.091, 14.082], [8.798, 5.842, 20.353], [5.391, 1.74, 24.078], [5.368, 9.809, 18.856], [3.641, 0.447, 24.443], [3.743, 1.876, 20.654], [7.142, 9.578, 22.976], [0.143, 4.333, 22.993], [1.89, 3.215, 22.696], [3.659, 8.6, 19.125], [7.139, 2.887, 24.513], [8.89, 1.74, 24.081], [8.892, 3.218, 22.7], [1.998, 2.17, 18.94], [3.629, 3.392, 19.152], [6.053, 5.733, 16.144], [7.142, 8.142, 24.509], [1.886, 0.491, 22.492], [8.897, 5.746, 22.511], [8.889, 0.493, 22.492], [1.895, 8.462, 22.689], [1.921, 7.492, 18.402], [0.14, 2.886, 24.514], [5.391, 0.489, 22.491], [1.46, 3.794, 12.74], [3.642, 4.33, 22.985], [1.937, 0.78, 20.38], [0.198, 4.698, 20.876], [5.368, 6.002, 20.405], [3.644, 8.143, 24.508], [1.8, 6.064, 20.368], [7.044, 3.376, 19.066], [0.359, 3.414, 19.102], [7.106, 9.798, 20.818], [5.412, 4.591, 18.95], [5.394, 6.994, 24.088], [5.302, 7.343, 18.795], [3.516, 7.192, 20.551], [7.255, 1.772, 20.27], [7.139, 0.445, 24.448], [3.646, 5.698, 24.46], [5.223, 1.98, 18.612], [8.807, 9.777, 18.795], [3.694, 3.612, 17.09], [3.644, 9.578, 22.972], [7.274, 2.731, 17.292], [3.65, 4.653, 20.848], [7.144, 5.699, 24.466], [3.66, 9.845, 20.799], [8.894, 8.464, 22.698], [0.144, 9.805, 20.775], [8.868, 0.503, 20.436], [5.393, 3.214, 22.694], [0.151, 5.699, 24.468], [1.889, 1.74, 24.08], [7.078, 4.645, 20.884], [5.388, 0.687, 20.339], [7.014, 8.472, 19.058], [7.141, 7.164, 20.638], [0.144, 9.58, 22.974], [0.138, 0.445, 24.449], [8.896, 6.997, 24.094], [0.276, 8.78, 18.863], [7.142, 4.332, 22.99], [3.433, 6.277, 16.465], [3.64, 2.888, 24.509], [0.148, 8.143, 24.507], [8.168, 6.692, 18.471], [8.91, 4.162, 19.192], [2.008, 4.683, 11.235], [5.486, 3.058, 15.313], [7.721, 6.438, 16.553], [7.444, 8.389, 16.874], [1.705, 6.874, 14.382], [10.478, 7.129, 20.062], [4.224, 0.654, 16.19], [10.246, 8.919, 16.887], [0.585, 5.655, 16.369], [5.704, 1.692, 16.654], [6.978, 0.32, 16.442], [3.445, 4.844, 14.215], [6.192, 0.577, 12.279], [6.09, 3.187, 11.592], [8.656, 4.852, 16.646], [1.88, 7.188, 16.236], [4.469, 4.633, 15.774], [1.957, 9.924, 18.892], [2.524, 8.946, 15.881], [1.954, 4.717, 18.948], [8.66, 9.896, 16.191], [4.202, 7.219, 13.698], [3.285, 10.318, 14.961], [1.432, 1.995, 12.734]]}, "structure_after_r2SCAN": {"cell_angstrom": [10.5, 10.5, 30.0], "elements": "Si O O Si O O O O O O O O O O Si O O O O Si O Si O Si O O O Si O O Si O Si Si O O O O O Si O O Si Si Si Si Si O O O O O O Si Si O O O Si Si Si Si O O O O O O Si Si O O O O O Hf O O Hf Hf O O O Hf Hf O Hf O Hf O O Hf O O O O O O O O O O Hf Hf O Hf O Hf Hf Hf O O Hf O O O O O O O O Hf O O O O O O Hf O O Hf O Hf Hf O Hf O Hf Hf Hf O O O O O Al O Ta O O O O O O Ta O O O O O Ta Ta O O O Ta O Al Ta", "tags": "01100000110010110111111101010010011001101110101111100110110000110000011012222112121222122211122222122121112111112111221112112121122211112221212211111111111111111111111111", "positions_angstrom": [[5.218, 5.362, 8.251], [8.892, 7.984, 12.399], [8.696, 3.777, 9.672], [4.324, 3.213, 6.362], [1.137, 1.319, 6.178], [6.629, 0.207, 6.38], [0.399, 10.289, 8.332], [4.559, 6.758, 7.692], [1.887, 2.13, 10.884], [4.03, 10.157, 13.679], [2.836, 3.386, 5.72], [2.194, 7.564, 6.908], [0.481, 8.211, 10.482], [7.838, 1.337, 8.497], [1.473, 1.902, 9.302], [9.026, 6.319, 10.31], [4.456, 1.588, 6.49], [8.868, 9.006, 9.858], [5.572, 5.954, 12.25], [9.02, 2.673, 14.049], [5.552, 5.454, 9.791], [3.829, 10.313, 9.397], [2.604, 0.774, 8.981], [6.834, 2.218, 12.038], [0.028, 6.51, 5.759], [7.985, 9.967, 14.006], [10.154, 7.907, 7.913], [9.378, 7.793, 10.862], [5.563, 3.87, 5.486], [4.366, 4.037, 7.784], [9.731, 4.952, 15.892], [4.326, 9.26, 6.539], [7.028, 4.199, 6.188], [9.668, 5.069, 9.425], [8.804, 7.964, 15.188], [3.38, 8.829, 8.904], [7.637, 2.713, 6.396], [4.021, 10.401, 10.984], [-0.533, 3.87, 17.053], [1.472, 2.885, 6.456], [3.539, 4.471, 11.09], [6.744, 7.524, 14.059], [5.49, 7.399, 12.952], [0.607, 7.782, 6.589], [2.621, 6.804, 13.466], [0.201, 0.11, 6.71], [8.165, 8.382, 13.771], [2.213, 6.635, 11.96], [9.047, 1.611, 15.272], [7.558, 2.782, 13.396], [5.665, 8.759, 12.104], [1.792, 2.91, 8.048], [9.182, 0.542, 6.399], [5.094, 4.785, 11.185], [8.72, 2.152, 9.63], [9.522, 5.233, 7.809], [7.974, 1.724, 11.002], [9.99, 2.03, 12.888], [10.381, 8.952, 9.145], [7.81, 1.194, 6.896], [5.103, 0.162, 6.932], [3.623, 8.076, 7.478], [0.681, 4.912, 9.988], [10.329, 1.83, 9.513], [5.194, 0.178, 8.54], [0.514, 9.245, 5.875], [6.644, 5.122, 7.483], [0.252, 3.848, 5.983], [9.777, 5.136, 6.222], [4.893, 10.218, 12.341], [9.628, 4.117, 14.49], [8.309, 4.967, 5.5], [9.784, 2.501, 20.063], [4.77, 9.24, 22.54], [4.772, 6.521, 22.355], [1.274, 7.776, 23.937], [1.273, 6.522, 22.355], [2.019, 1.388, 14.067], [8.201, 6.603, 20.181], [4.768, 2.52, 23.928], [4.781, 10.547, 18.668], [3.018, 1.227, 24.293], [3.146, 2.627, 20.512], [6.519, 10.358, 22.825], [-0.479, 5.113, 22.843], [1.268, 3.995, 22.546], [3.051, 9.364, 18.856], [6.517, 3.667, 24.363], [8.267, 2.52, 23.931], [8.27, 3.998, 22.55], [1.394, 2.898, 18.798], [3.04, 4.091, 19.028], [5.619, 6.33, 16.134], [6.519, 8.922, 24.359], [1.264, 1.272, 22.342], [8.274, 6.526, 22.361], [8.267, 1.273, 22.342], [1.272, 9.242, 22.539], [1.259, 8.154, 18.235], [-0.482, 3.667, 24.364], [4.768, 1.269, 22.341], [1.301, 4.147, 12.657], [3.02, 5.11, 22.835], [1.331, 1.503, 20.223], [-0.405, 5.424, 20.72], [4.731, 6.786, 20.24], [3.022, 8.924, 24.358], [1.205, 6.778, 20.19], [6.426, 4.148, 18.982], [-0.266, 4.135, 18.944], [6.44, 10.55, 20.69], [4.781, 5.333, 18.865], [4.771, 7.774, 23.938], [4.681, 8.076, 18.61], [2.88, 7.965, 20.321], [6.695, 2.519, 20.154], [6.517, 1.226, 24.298], [3.024, 6.479, 24.31], [4.733, 2.702, 18.528], [8.193, 10.344, 18.831], [3.37, 4.106, 16.951], [3.021, 10.358, 22.821], [6.73, 3.598, 17.181], [3.002, 5.422, 20.704], [6.521, 6.479, 24.315], [3.058, 10.594, 20.604], [8.271, 9.245, 22.547], [-0.421, 10.559, 20.653], [8.243, 1.211, 20.309], [4.771, 3.994, 22.544], [-0.472, 6.479, 24.318], [1.267, 2.52, 23.93], [6.481, 5.416, 20.746], [4.799, 1.404, 20.188], [6.401, 9.204, 18.808], [6.558, 7.909, 20.385], [-0.478, 10.36, 22.823], [-0.484, 1.225, 24.298], [8.273, 7.777, 23.944], [-0.339, 9.528, 18.736], [6.52, 5.112, 22.84], [3.04, 6.764, 16.549], [3.018, 3.668, 24.359], [-0.475, 8.923, 24.357], [7.604, 7.363, 18.19], [8.306, 4.949, 19.006], [1.909, 5.081, 11.232], [5.095, 3.69, 15.064], [7.285, 7.187, 16.289], [6.855, 9.14, 16.655], [1.574, 7.733, 14.289], [9.863, 7.856, 19.923], [3.912, 1.288, 16.085], [9.657, 9.881, 16.817], [0.288, 6.179, 16.055], [5.287, 2.446, 16.515], [6.647, 1.141, 16.271], [2.859, 5.37, 14.274], [5.946, 0.932, 12.424], [5.931, 3.429, 11.473], [8.25, 5.613, 16.104], [1.564, 7.713, 16.203], [4.09, 5.221, 15.676], [1.343, 10.647, 18.736], [2.39, 9.49, 16.18], [1.357, 5.422, 18.764], [8.15, 10.527, 15.836], [4.113, 7.43, 13.78], [3.036, 10.73, 14.989], [1.304, 2.352, 12.652]]}, "run_times": ["melt and quench of 2 cells with the learned potential PET-MAD, 64 runs (170 atoms): 2,696 to 5,265 s each on 4 vCPUs (AMD EPYC, Intel Xeon).", "r²SCAN relaxation, 128 runs (170 atoms): 122 to 1,030 s each on 16 vCPUs (AMD EPYC, Intel Xeon).", "HSE06 single point, 4 runs (170 atoms): 577 to 1,175 s each on 16 vCPUs (Intel Xeon)."]}